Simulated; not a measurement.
{"formula": "BiMgIO6", "space_group": "P312", "property": "orbital make-up of the electronic states", "method": {"name": "r²SCAN, with Löwdin's projections of the states", "program": "our DFT code", "known_error": "In our tests on 61 crystals, our DFT code and VASP agreed within 0.05 eV on a centre and 1 point on a share nine times in ten, but another choice of orbitals often changes a share by 10 to 60% of itself, and typically moves a centre by 0.1 eV, or by 0.3 for an early metal's d and 0.7 for a metal's p."}, "notes": ["Our DFT code projects the states on free atoms' orbitals, made orthogonal by Löwdin's method, and our own script averages over energy, so counts and shares are approximate.", "A shell's centre is the mean energy of the middle 80% of its filled states, over all its element's atoms, and its marks are the means around their 10% and 90% points. Its count includes its share of the bonds, so a formally empty shell has one too.", "What a shell has below the lowest energy that is counted, as in the 2s bands of N, O and F, is left out, so its count can be short.", "Energies are from the valence-band top, and states are counted down to −12 eV, or −17 for Bi 6s. A shell may have gaps between its marks, so its centre is a mean and needn't be a level. Weight in a distant band can pull a mark far out, and the centre too.", "The shares of the highest filled and the lowest empty state are means over any states that are degenerate with them. Those within 0.3 eV can differ, since a flatter band nearby can outweigh that state.", "The rest of the states lies in shells that aren't named, such as most elements' outer s, or in no orbital, as between the atoms. Most metals' empty p shells aren't projected on, so their neighbours' counts and shares take in part of that weight.", "These states are calculated without spin–orbit coupling, which would split Bi 6p and I 5p.", "The remaining notes are on the crystal's structure and ground state.", "With spin–orbit coupling a gap in r²SCAN is usually too narrow, so it needn't be nearer the real one than the gap without."], "structure": {"cell": {"a": 5.225, "c": 4.936}, "sites": [["Bi", "1a", 0, 0, 0], ["Mg", "1d", "1/3", "2/3", 0.5], ["I", "1f", "2/3", "1/3", 0.5], ["O", "6l", 0.3796, 0.0252, 0.7151]], "relaxed_in": "r²SCAN", "starting_structure": "a calculated one from the Alexandria database"}, "values": {"filled_shells": {"Bi 6s": {"electrons_per_atom": 1.9, "centre_eV": -8.17, "lower_mark_eV": -11.0, "upper_mark_eV": -0.8}, "Bi 6p": {"electrons_per_atom": 1.2, "centre_eV": -4.44, "lower_mark_eV": -7.7, "upper_mark_eV": -2.4}, "I 5p": {"electrons_per_atom": 1.4, "centre_eV": -6.57, "lower_mark_eV": -7.4, "upper_mark_eV": -5.2}, "O 2p": {"electrons_per_atom": 5.1, "centre_eV": -2.9, "lower_mark_eV": -6.5, "upper_mark_eV": -1.0}}, "shares_within_0.3_eV_of_the_valence_band_top_percent": {"O 2p": 79, "Bi 6s": 17, "Bi 6p": 1, "I 5p": 1, "the rest": 3}, "shares_within_0.3_eV_of_the_conduction_band_bottom_percent": {"O 2p": 44, "Bi 6p": 24, "the rest": 31}, "shares_of_the_highest_filled_state_percent": {"O 2p": 79, "Bi 6s": 19, "the rest": 2}, "shares_of_the_lowest_empty_state_percent": {"O 2p": 42, "Bi 6p": 26, "the rest": 31}}, "ground_state": {"method": "r²SCAN", "program": "our DFT code", "energy_above_hull_meV_per_atom": 0, "magnetic_order": "none"}, "notes_on_the_results": {"notes": ["The remaining notes are on the crystal's structure and ground state.", "Without spin–orbit coupling, a wide gap in r²SCAN of an oxide of Bi is typically within about 10% of the measured edge of absorption."]}, "run_times": {"this_property": ["Our DFT code, r²SCAN single point with density of states (9 atoms, 180 k-points, 1,584-point k-mesh for the density of states): 13 s on 16 vCPUs (AMD EPYC)."]}}